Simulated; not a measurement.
{"formula": "LiCoP3O9", "space_group": "P2_12_12_1", "property": "band gap", "method": {"name": "HSE06, without phonons or spin–orbit coupling", "program": "dft", "known_error": "In our tests on 44 magnetic insulators of 3d metals, HSE06 missed the measured gap, mostly an edge of absorption, by 0.7 eV on average, and was usually too wide."}, "notes": ["Excitations within a partly filled d shell can absorb light far below this gap.", "The remaining notes are on the crystal's structure and ground state.", "r²SCAN+U can choose the wrong magnetic order, or give one to a crystal that really has none."], "caution": "The crystal's structure or ground state is in some doubt; see the notes after the results.", "structure": {"cell": {"a": 8.365, "b": 8.539, "c": 8.646}, "sites": [["Li", "4a", 0.1516, 0.135, 0.3828], ["Co", "4a", 0.1288, 0.857, 0.1567], ["P", "4a", 0.0288, 0.3199, 0.6829], ["P", "4a", 0.1859, 0.4786, 0.1885], ["P", "4a", 0.2019, 0.8088, 0.5586], ["O", "4a", 0.0399, 0.7724, 0.6521], ["O", "4a", 0.0889, 0.6136, 0.1331], ["O", "4a", 0.1055, 0.8737, 0.9173], ["O", "4a", 0.1205, 0.3824, 0.3188], ["O", "4a", 0.1313, 0.191, 0.6214], ["O", "4a", 0.1392, 0.4638, 0.7349], ["O", "4a", 0.1586, 0.8633, 0.4012], ["O", "4a", 0.1895, 0.0932, 0.1558], ["O", "4a", 0.2254, 0.3646, 0.0459]], "relaxed_in": "r²SCAN+U (U = 2.3 eV on Co)", "starting_structure": "a calculated one from the Materials Project"}, "values": {"band_gap_eV": 4.9, "gap_type": "direct", "valence_top_at": "Γ", "conduction_bottom_at": "Γ", "least_direct_gap_eV": 4.9, "sizes_of_the_largest_moments_within_atomic_spheres_μB": {"Co": 2.66}}, "ground_state": {"method": "r²SCAN+U", "program": "dft", "energy_above_hull_meV_per_atom": 0, "band_gap_eV": 3.76, "magnetic_order": "ferromagnetic", "kind_of_order_is_decided_in_this_method": false}, "notes_on_the_results": {"notes": ["Both edges belong to the minority spin.", "The remaining notes are on the crystal's structure and ground state.", "The magnetic order is undecided, since the lowest states are too close to rank with confidence.", "The gap depends on the order: in r²SCAN+U and on the same k-points, another state, with opposed spins and no net moment, has a gap that is 0.12 eV wider."]}, "run_times": {"this_property": ["HSE06 single point with band energies (56 atoms, 3×3×3 k-mesh, bands at 7 k-points, spin-polarised): 2.9 min on 32 vCPUs (AMD EPYC)."]}}